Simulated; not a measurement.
{"formula": "MgPd6In3", "space_group": "P2_1/m", "property": "orbital make-up of the electronic states", "method": {"name": "r²SCAN, with Löwdin's projections of the states", "program": "our DFT code", "known_error": "In our tests on 61 crystals, our DFT code and VASP agreed within 0.05 eV on a centre and 1 point on a share nine times in ten, but another choice of orbitals often changes a share by 10 to 60% of itself, and typically moves a centre by 0.1 eV, or by 0.3 for an early metal's d and 0.7 for a metal's p."}, "notes": ["Our DFT code projects the states on free atoms' orbitals, made orthogonal by Löwdin's method, and our own script averages over energy, so counts and shares are approximate.", "A shell's centre is the mean energy of the middle 80% of its filled states, over all its element's atoms, and its marks are the means around their 10% and 90% points. Its count includes its share of the bonds, so a formally empty shell has one too.", "Energies are from the Fermi level, and states are counted down to −12 eV, or −17 for In 5s and In 5p. A shell may have gaps between its marks, so its centre is a mean and needn't be a level. Weight in a distant band can pull a mark far out, and the centre too.", "Densities of states are of both spins, and are converged to about 5%, except beside narrow peaks and in dips. Those at the Fermi level are averaged over about 0.1 eV, so beside a steep edge they take in its tail.", "The rest of the states lies in shells that aren't named, such as most elements' outer s, or in no orbital, as between the atoms. Most metals' empty p shells aren't projected on, so their neighbours' counts and shares take in part of that weight.", "These states are calculated without spin–orbit coupling, which would split In 5p."], "structure": {"cell": {"a": 7.617, "b": 4.679, "c": 9.966, "beta": 111.46}, "sites": [["Mg", "2e", 0.0494, 0.25, 0.4108], ["Pd", "2e", 0.1471, 0.25, 0.7044], ["Pd", "2e", 0.3394, 0.25, 0.3172], ["Pd", "2e", 0.5394, 0.25, 0.9203], ["Pd", "2e", 0.7494, 0.25, 0.5077], ["Pd", "2e", 0.8462, 0.25, 0.8131], ["Pd", "2e", 0.9353, 0.25, 0.1241], ["In", "2e", 0.2178, 0.25, 0.0128], ["In", "2e", 0.4631, 0.25, 0.6177], ["In", "2e", 0.6417, 0.25, 0.2133]], "relaxed_in": "r²SCAN", "starting_structure": "a calculated one from the Alexandria database"}, "values": {"filled_shells": {"Pd 4d": {"electrons_per_atom": 9.4, "centre_eV": -3.03, "lower_mark_eV": -4.6, "upper_mark_eV": -1.4}, "In 5s": {"electrons_per_atom": 1.1, "centre_eV": -6.49, "lower_mark_eV": -8.7, "upper_mark_eV": -1.8}, "In 5p": {"electrons_per_atom": 2.1, "centre_eV": -3.76, "lower_mark_eV": -7.0, "upper_mark_eV": -0.7}}, "states_at_the_fermi_level_per_eV_per_atom": 0.33, "mean_states_per_eV_per_atom_in_ranges_from_the_fermi_level": {"−1.5 to 0 eV": 0.56, "−0.3 to 0 eV": 0.33, "0 to 0.3 eV": 0.36, "0 to 1.5 eV": 0.32}, "shares_at_the_fermi_level_percent": {"Pd 4d": 42, "In 5p": 32, "In 5s": 7, "the rest": 19}, "states_at_the_fermi_level_per_eV_per_atom_of_its_element": {"Pd 4d": 0.24, "In 5s": 0.075, "In 5p": 0.35}}, "ground_state": {"method": "r²SCAN", "program": "our DFT code", "energy_above_hull_meV_per_atom": 44, "magnetic_order": "none"}, "notes_on_the_results": {"notes": ["Within 1.5 eV of the Fermi level the density of states, per eV and atom and averaged over about 0.1 eV, is highest (1.37) at the lower end of that range. Within 1.5 eV of the Fermi level it is lowest (0.28) at the upper end of that range."]}, "run_times": {"this_property": ["Our DFT code, r²SCAN single point with density of states (20 atoms, 160 k-points, 980-point k-mesh for the density of states): 87 s on 16 vCPUs (AMD EPYC)."]}}